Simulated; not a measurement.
{"formula": "YCo9Si4", "space_group": "I4/mcm", "property": "magnetic ground state among collinear orders", "method": {"name": "r²SCAN", "program": "dft", "known_error": "On metals of V to Ni other than oxides and halides in our tests, it told rightly whether a magnet has a net moment or is an antiferromagnet in 82 of 96, made strong magnets' net moments 14% too large on average, and gave moments to 13 of 22 that have no magnetic order. Its competing phases and elements may have used one too. Put on one zero, their energies agreed within 0.13 meV per atom in nine of ten, but about one magnetic run in fifty ended in another state."}, "notes": ["The moments are spins alone, and a site's is that within a sphere whose radius is about 0.4 of its atom's shortest bond.", "A label such as Co1 counts that element's sites, in the structure's order.", "The polarisation is averaged over about 0.1 eV.", "Moments that are too large can reverse the polarisation's sign, as they do in iron.", "r²SCAN puts the magnetic metals Cr, Fe and Co too low in energy beside many of their compounds, so one that has been made can seem unstable, most of all where that element is among its competing phases.", "In our tests r²SCAN made most magnetic metals' net moments too large, a few by over half. A weak moment can be several times too large, and even a large one may not be real."], "caution": "Some of these results are doubtful; see the notes after them.", "values": {"magnetic_order": "ferromagnetic", "kind_of_order_is_decided_in_this_method": true, "net_moment_μB_per_formula_unit": 10.05, "magnetisation_T": 0.69, "site_moments_μB": {"Y": -0.06, "Co1": 1.23, "Co2": 1.65, "Co3": 0.85, "Si": -0.05}, "spin_polarisation_at_fermi_level_percent": 58, "list_of_orders": [{"order": "parallel spins", "energy_meV_per_magnetic_atom": 0}, {"order": "spins opposed in none of the Co2–Co2 pairs at 2.25 Å, none of the Co1–Co2 pairs at 2.38 Å, none of the Co1–Co3 pairs at 2.51 Å and half of the Co3–Co3 pairs at 2.55 Å", "energy_meV_per_magnetic_atom": 11.6}, {"order": "spins opposed in none of the Co2–Co2 pairs at 2.25 Å, none of the Co1–Co2 pairs at 2.38 Å, none of the Co1–Co3 pairs at 2.51 Å and all of the Co3–Co3 pairs at 2.55 Å", "energy_meV_per_magnetic_atom": 24}, {"order": "spins opposed in all of the Co2–Co2 pairs at 2.25 Å, none of the Co1–Co2 pairs at 2.38 Å, none of the Co1–Co3 pairs at 2.51 Å and none of the Co3–Co3 pairs at 2.55 Å", "energy_meV_per_magnetic_atom": 120}]}, "measured": ["The measured magnetic order is ferromagnetic, at 2 K, by magnetisation measurements, on a polycrystal (Michor et al., arXiv:cond-mat/0406548, 2004).", "The measured net moment is about 1.6 μB per formula unit, at 2 K, from an Arrott plot of magnetisation, on a polycrystal (Michor et al., arXiv:cond-mat/0406548, 2004).", "A real order can be non-collinear, or repeat over a longer distance than any of the few arrangements that are calculated.", "A measured moment includes the orbital part, which a calculation without spin–orbit coupling leaves out.", "Measured: net moment 0.114 μB/atom (roughly, at 2 K, from an Arrott plot of magnetisation, on a polycrystal).", "Measured: saturation moment per atom 0.1143 μB (polycrystal, 2 K, magnetisation)."], "structure": {"cell": {"a": 7.645, "c": 11.542}, "sites": [["Y", "4a", 0, 0, 0.25], ["Co", "4d", 0, 0.5, 0], ["Co", "16k", 0.0685, 0.196, 0], ["Co", "16l", 0.1297, 0.6297, 0.3194], ["Si", "16l", 0.1672, 0.6672, 0.1247]], "relaxed_in": "r²SCAN", "starting_structure": "a calculated one from the Materials Project"}, "ground_state": {"method": "r²SCAN", "program": "dft", "energy_above_hull_meV_per_atom": 9}, "notes_on_the_results": {"notes": ["By their coarse meshes of k-points, the list's energies can be several meV off.", "This is the lowest state found from 18 collinear starts. The list's distances and energies, per Co, are from rougher runs with fewer k-points, on the structure relaxed from parallel spins. With the two compared states relaxed and with the full k-points, the best other state of short period lies 21 meV per Co higher. An order that turns over less often, as with two layers up and two down, lies closer to parallel spins, at +9.7 meV per Co with the full k-points, but isn't counted as the best other state. The list leaves out further states, from +28 up.", "The minority spin has a gap of 0.10 eV, with the Fermi level within 0.05 eV of its lower edge."]}}